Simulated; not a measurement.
{"formula": "CoPd9Pt2", "space_group": "P4/mmm", "property": "magnetocrystalline anisotropy and orbital moments", "method": {"name": "r²SCAN with spin–orbit coupling, in the projected form, by second variation, summed by tetrahedra", "program": "dft", "known_error": "On 20 ferromagnetic metals in our tests, given their measured structures and orders, it had the measured easy direction for 16 and the anisotropy constant within a factor of two for 10, but another order can reverse its sign. r²SCAN has no unique form for spins that can tilt. On 60 random magnets with small cells, in the DFT code but with smearing, older PAW data and coarser k-meshes, the spin–orbit part in its multicollinear form, which we trust less, differed from the projected form's by a median of 21%, and had the other sign for 6. In the projected form, second variation came within 10% of self-consistent runs for 56 of the 58 of those that had both."}, "notes": ["With so heavy an element, second variation can be a third off a self-consistent result.", "The anisotropy is for 0 K, and includes the dipolar energy. We haven't tested the orbital moments against measurements.", "An element's sites are numbered as they come in the structure.", "The remaining notes are on the crystal's structure and ground state.", "r²SCAN puts the magnetic metals Cr, Fe and Co too low in energy beside many of their compounds, so one that has been made can seem unstable, most of all where that element is among its competing phases.", "r²SCAN can give a metal moments that are too large, or that the real one lacks, and can choose the wrong order."], "values": {"anisotropy_constant_MJ_per_m3": -1.29, "anisotropy_energy_meV_per_magnetic_atom": -1.4, "easy_plane_at_right_angles_to": "c", "direction_is_clear_of_the_k_point_error": true, "field_that_turns_it_out_of_the_plane_T": 7.9, "spin_magnetisation_T": 0.41, "orbital_moments_μB": {"spins along c": {"Co": 0.086, "Pd1": 0.031, "Pd2": 0.029, "Pd3": 0.006, "Pd4": 0.039, "Pt": 0.138}, "spins along a": {"Co": 0.085, "Pd1": 0.047, "Pd2": 0.005, "Pd3": 0.023, "Pd4": 0.026, "Pt": 0.176}}}, "structure": {"cell": {"a": 3.884, "c": 11.751}, "sites": [["Co", "1a", 0, 0, 0], ["Pd", "1c", 0.5, 0.5, 0], ["Pd", "2e", 0, 0.5, 0.5], ["Pd", "2h", 0.5, 0.5, 0.3285], ["Pd", "4i", 0, 0.5, 0.1605], ["Pt", "2g", 0, 0, 0.3331]], "relaxed_in": "r²SCAN", "starting_structure": "a calculated one from the Alexandria database"}, "ground_state": {"method": "r²SCAN", "program": "dft", "energy_above_hull_meV_per_atom": 25, "magnetic_order": "ferromagnetic"}, "notes_on_the_results": {"notes": ["Spin–orbit coupling is added to the collinear state by second variation. In r²SCAN the spin moments within atomic spheres are Co 2.35, Pd1 0.40, Pd2 0.42, Pd3 0.29, Pd4 0.38, Pt 0.41 μB. The magnetic atoms are taken to be those of Co.", "The spins lie in the plane at right angles to c. Along c they cost 1.42 meV per magnetic atom more, so K = −1.29 MJ/m³, to within about 0.21 from the k-points and how they are summed.", "In meV per magnetic atom, the energy along a less that along c is made of −0.93 from spin–orbit coupling in second variation with smearing, −0.47 from removing the smearing and −0.02 from the dipolar fields between the atoms (without a sample's shape). Half the change in each element's spin–orbit energy is Co −0.09, Pd −0.24, Pt +0.47. That splits what two elements cause together equally between them, and would add up to the first part if second order were exact. Here the shares add up to +0.14, which is far from it, so they are at best a rough guide to which element causes the anisotropy.", "Orbital moments are means over a site's atoms, projected on orthogonalised (Löwdin) atomic orbitals, in second variation, and positive where parallel to the atom's spin.", "As a magnet it has no easy axis, and so no magnetic hardness.", "The dipolar part is summed over the spin density of the run without spin–orbit coupling. It leaves out each atom's field on itself, taking an atom to be all the points that lie nearest to it.", "In its projected form, r²SCAN sees the spin density only along the direction that is being tested, so a tilt of the spins away from that direction has no exchange field.", "By the DFT code's own check, second variation's spin–orbit part may be off even in sign, through terms of higher order in the coupling or too coarse a k-mesh.", "The finest k-mesh has 5,400 points. The directions' energies are summed on it by tetrahedra, which have no smearing but converge more slowly with the k-mesh. The density, the spin and orbital moments and the elements' shares have a Gaussian smearing of 0.1 eV. The PAW data and the cutoff, of 627 eV, are the defaults of the DFT code."]}, "run_times": {"this_property": ["r²SCAN single point (12 atoms, 200 k-points, spin-polarised): 68 s on 4 vCPUs (Intel Xeon).", "NumPy and SciPy, dipolar sum over the spin density: 12 s on 4 vCPUs (Intel Xeon).", "r²SCAN single point with force-theorem magnetic anisotropy, continued from the converged state, 2 runs (12 atoms, 200 k-points, spin-polarised): 5.1 min (1,600-point k-mesh for the non-self-consistent bands) and 16 min (5,400-point k-mesh for the non-self-consistent bands) on 4 vCPUs (Intel Xeon).", "Together these used 91 vCPU-minutes."]}}